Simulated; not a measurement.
{"formula": "BaUO4", "space_group": "Pbcm", "property": "infrared spectrum", "method": {"name": "r²SCAN, from the harmonic vibrations at Γ and the Born charges", "program": "dft", "known_error": "In our tests of r²SCAN on 200 measured infrared and Raman lines of 41 crystals, half of the frequencies were within 1.6% and nine in ten within 7%, soft ones worst, but no intensity was compared with a measurement."}, "notes": ["By symmetry, the optical modes are 8Ag + 9B1g + 7B2g + 6B3g, seen in Raman spectra alone; 9B1u + 11B2u + 10B3u, seen in infrared spectra alone; and 9Au, seen in neither.", "Only a few kinds of bond are examined in naming a mode's motion, so it may also stretch others.", "The lines are at their harmonic, transverse frequencies. Stability away from Γ wasn't calculated. Intensities are areas, averaged over directions and for a mole of the formula as it's written. A relative one has the largest as 100, and is null where symmetry forbids the line. Brackets give the direction of the field that is absorbed. Only the main shares of the kinetic energy are given.", "In our test on UO₂F₂, two programs' U–O stretches differed by 5 to 7%.", "The values leave out spin–orbit coupling.", "The remaining notes are on the crystal's structure and ground state.", "Where empty 5f levels set the gap, that in r²SCAN can be far narrower than a hybrid functional's, and we haven't tested it against measurement.", "With spin–orbit coupling a gap in r²SCAN is usually too narrow, so it needn't be nearer the real one than the gap without."], "caution": "Some of these results are doubtful; see the notes after them.", "values": {"infrared_active_lines": 30, "strongest_line_cm-1": 441, "its_intensity_km_per_mol": 1300, "total_intensity_km_per_mol": 5897, "highest_polar_longitudinal_frequency_cm-1": 812, "lines": [{"frequency_cm-1": 56, "symmetry": "B1g", "relative_intensity": null, "raman_active": true, "kinetic_energy": "O 58%, Ba 42%"}, {"frequency_cm-1": 62, "symmetry": "B2u (∥ b)", "relative_intensity": 0, "raman_active": false, "kinetic_energy": "Ba 50%, U 36%"}, {"frequency_cm-1": 70, "symmetry": "B2g", "relative_intensity": null, "raman_active": true, "kinetic_energy": "Ba 98%"}, {"frequency_cm-1": 71, "symmetry": "Ag", "relative_intensity": null, "raman_active": true, "kinetic_energy": "Ba 97%"}, {"frequency_cm-1": 73, "symmetry": "Au", "relative_intensity": null, "raman_active": false, "kinetic_energy": "U 79%, O 19%"}, {"frequency_cm-1": 77, "symmetry": "B1u (∥ c)", "relative_intensity": 0, "raman_active": false, "kinetic_energy": "U 84%"}, {"frequency_cm-1": 87, "symmetry": "B1u (∥ c)", "relative_intensity": 2, "raman_active": false, "kinetic_energy": "Ba 52%, U 40%"}, {"frequency_cm-1": 91, "symmetry": "Au", "relative_intensity": null, "raman_active": false, "kinetic_energy": "Ba 56%, U 36%"}, {"frequency_cm-1": 97, "symmetry": "B2u (∥ b)", "relative_intensity": 2, "raman_active": false, "kinetic_energy": "Ba 51%, U 40%"}, {"frequency_cm-1": 98, "symmetry": "B3u (∥ a)", "relative_intensity": 3, "raman_active": false, "kinetic_energy": "Ba 81%"}, {"frequency_cm-1": 100, "symmetry": "Au", "relative_intensity": null, "raman_active": false, "kinetic_energy": "U 56%, Ba 32%"}, {"frequency_cm-1": 101, "symmetry": "Ag", "relative_intensity": null, "raman_active": true, "kinetic_energy": "Ba 99%"}, {"frequency_cm-1": 105, "symmetry": "B3g", "relative_intensity": null, "raman_active": true, "kinetic_energy": "Ba 97%"}, {"frequency_cm-1": 109, "symmetry": "B2u (∥ b)", "relative_intensity": 0, "raman_active": false, "kinetic_energy": "Ba 64%, U 27%"}, {"frequency_cm-1": 112, "symmetry": "B1u (∥ c)", "relative_intensity": 2, "raman_active": false, "kinetic_energy": "U 68%, O 18%"}, {"frequency_cm-1": 112, "symmetry": "B1g", "relative_intensity": null, "raman_active": true, "kinetic_energy": "Ba 59%, O 41%"}, {"frequency_cm-1": 120, "symmetry": "B1g", "relative_intensity": null, "raman_active": true, "kinetic_energy": "Ba 94%"}, {"frequency_cm-1": 121, "symmetry": "B3u (∥ a)", "relative_intensity": 8, "raman_active": false, "kinetic_energy": "Ba 57%, U 26%, O 17%"}, {"frequency_cm-1": 145, "symmetry": "B3u (∥ a)", "relative_intensity": 3, "raman_active": false, "kinetic_energy": "U 68%, O 17%"}, {"frequency_cm-1": 158, "symmetry": "B2u (∥ b)", "relative_intensity": 0, "raman_active": false, "kinetic_energy": "U 80%, O 19%"}, {"frequency_cm-1": 162, "symmetry": "B2g", "relative_intensity": null, "raman_active": true, "kinetic_energy": "O 99%"}, {"frequency_cm-1": 162, "symmetry": "Au", "relative_intensity": null, "raman_active": false, "kinetic_energy": "U 76%"}, {"frequency_cm-1": 176, "symmetry": "B3u (∥ a)", "relative_intensity": 0, "raman_active": false, "kinetic_energy": "U 74%, O 15%"}, {"frequency_cm-1": 191, "symmetry": "Ag", "relative_intensity": null, "raman_active": true, "kinetic_energy": "O 99%"}, {"frequency_cm-1": 194, "symmetry": "B1g", "relative_intensity": null, "raman_active": true, "kinetic_energy": "O 97%"}, {"frequency_cm-1": 203, "symmetry": "B2u (∥ b)", "relative_intensity": 3, "raman_active": false, "kinetic_energy": "O 92%"}, {"frequency_cm-1": 207, "symmetry": "B3g", "relative_intensity": null, "raman_active": true, "kinetic_energy": "O 99%"}, {"frequency_cm-1": 218, "symmetry": "B3u (∥ a)", "relative_intensity": 0, "raman_active": false, "kinetic_energy": "O 85%"}, {"frequency_cm-1": 224, "symmetry": "B1u (∥ c)", "relative_intensity": 5, "raman_active": false, "kinetic_energy": "O 93%"}, {"frequency_cm-1": 230, "symmetry": "B3g", "relative_intensity": null, "raman_active": true, "kinetic_energy": "O 100%"}, {"frequency_cm-1": 230, "symmetry": "B2g", "relative_intensity": null, "raman_active": true, "kinetic_energy": "O 100%"}, {"frequency_cm-1": 232, "symmetry": "Ag", "relative_intensity": null, "raman_active": true, "kinetic_energy": "O 99%"}, {"frequency_cm-1": 241, "symmetry": "Au", "relative_intensity": null, "raman_active": false, "kinetic_energy": "O 86%"}, {"frequency_cm-1": 243, "symmetry": "Ag", "relative_intensity": null, "raman_active": true, "kinetic_energy": "O 99%"}, {"frequency_cm-1": 247, "symmetry": "B2u (∥ b)", "relative_intensity": 22, "raman_active": false, "kinetic_energy": "O 92%"}, {"frequency_cm-1": 249, "symmetry": "B1g", "relative_intensity": null, "raman_active": true, "kinetic_energy": "O 100%"}, {"frequency_cm-1": 250, "symmetry": "B1u (∥ c)", "relative_intensity": 22, "raman_active": false, "kinetic_energy": "O 87%"}, {"frequency_cm-1": 253, "symmetry": "B1u (∥ c)", "relative_intensity": 11, "raman_active": false, "kinetic_energy": "O 84%, U 16%"}, {"frequency_cm-1": 257, "symmetry": "B2u (∥ b)", "relative_intensity": 22, "raman_active": false, "kinetic_energy": "O 88%"}, {"frequency_cm-1": 263, "symmetry": "B2g", "relative_intensity": null, "raman_active": true, "kinetic_energy": "O 100%"}, {"frequency_cm-1": 285, "symmetry": "Au", "relative_intensity": null, "raman_active": false, "kinetic_energy": "O 95%"}, {"frequency_cm-1": 286, "symmetry": "B3u (∥ a)", "relative_intensity": 0, "raman_active": false, "kinetic_energy": "O 92%"}, {"frequency_cm-1": 290, "symmetry": "B3u (∥ a)", "relative_intensity": 0, "raman_active": false, "kinetic_energy": "O 99%"}, {"frequency_cm-1": 296, "symmetry": "B2u (∥ b)", "relative_intensity": 0, "raman_active": false, "kinetic_energy": "O 96%"}, {"frequency_cm-1": 298, "symmetry": "B2g", "relative_intensity": null, "raman_active": true, "kinetic_energy": "O 100%", "motion": "stretches U–O"}, {"frequency_cm-1": 315, "symmetry": "B1g", "relative_intensity": null, "raman_active": true, "kinetic_energy": "O 100%"}, {"frequency_cm-1": 344, "symmetry": "Ag", "relative_intensity": null, "raman_active": true, "kinetic_energy": "O 100%"}, {"frequency_cm-1": 345, "symmetry": "Au", "relative_intensity": null, "raman_active": false, "kinetic_energy": "O 81%, U 19%"}, {"frequency_cm-1": 356, "symmetry": "B3g", "relative_intensity": null, "raman_active": true, "kinetic_energy": "O 100%"}, {"frequency_cm-1": 361, "symmetry": "B3u (∥ a)", "relative_intensity": 13, "raman_active": false, "kinetic_energy": "O 82%, U 18%"}, {"frequency_cm-1": 374, "symmetry": "Ag", "relative_intensity": null, "raman_active": true, "kinetic_energy": "O 100%"}, {"frequency_cm-1": 375, "symmetry": "B1g", "relative_intensity": null, "raman_active": true, "kinetic_energy": "O 100%"}, {"frequency_cm-1": 376, "symmetry": "B2u (∥ b)", "relative_intensity": 0, "raman_active": false, "kinetic_energy": "O 81%, U 19%"}, {"frequency_cm-1": 381, "symmetry": "B3u (∥ a)", "relative_intensity": 9, "raman_active": false, "kinetic_energy": "O 82%, U 18%"}, {"frequency_cm-1": 404, "symmetry": "B1u (∥ c)", "relative_intensity": 15, "raman_active": false, "kinetic_energy": "O 97%", "motion": "stretches U–O"}, {"frequency_cm-1": 412, "symmetry": "B2u (∥ b)", "relative_intensity": 92, "raman_active": false, "kinetic_energy": "O 97%", "motion": "stretches U–O"}, {"frequency_cm-1": 438, "symmetry": "Au", "relative_intensity": null, "raman_active": false, "kinetic_energy": "O 97%", "motion": "stretches U–O"}, {"frequency_cm-1": 441, "symmetry": "B1u (∥ c)", "relative_intensity": 100, "raman_active": false, "kinetic_energy": "O 97%", "motion": "stretches U–O"}, {"frequency_cm-1": 492, "symmetry": "B1g", "relative_intensity": null, "raman_active": true, "kinetic_energy": "O 98%", "motion": "stretches U–O"}, {"frequency_cm-1": 505, "symmetry": "B2g", "relative_intensity": null, "raman_active": true, "kinetic_energy": "O 100%", "motion": "stretches U–O"}, {"frequency_cm-1": 506, "symmetry": "B3g", "relative_intensity": null, "raman_active": true, "kinetic_energy": "O 98%", "motion": "stretches U–O"}, {"frequency_cm-1": 651, "symmetry": "B1u (∥ c)", "relative_intensity": 16, "raman_active": false, "kinetic_energy": "O 87%", "motion": "stretches U–O"}, {"frequency_cm-1": 677, "symmetry": "Au", "relative_intensity": null, "raman_active": false, "kinetic_energy": "O 87%", "motion": "stretches U–O"}, {"frequency_cm-1": 703, "symmetry": "B2u (∥ b)", "relative_intensity": 14, "raman_active": false, "kinetic_energy": "O 88%", "motion": "stretches U–O"}, {"frequency_cm-1": 705, "symmetry": "B3u (∥ a)", "relative_intensity": 87, "raman_active": false, "kinetic_energy": "O 87%", "motion": "stretches U–O"}, {"frequency_cm-1": 716, "symmetry": "Ag", "relative_intensity": null, "raman_active": true, "kinetic_energy": "O 100%", "motion": "stretches U–O"}, {"frequency_cm-1": 730, "symmetry": "B1g", "relative_intensity": null, "raman_active": true, "kinetic_energy": "O 100%", "motion": "stretches U–O"}, {"frequency_cm-1": 743, "symmetry": "B3g", "relative_intensity": null, "raman_active": true, "kinetic_energy": "O 100%", "motion": "stretches U–O"}, {"frequency_cm-1": 755, "symmetry": "B2g", "relative_intensity": null, "raman_active": true, "kinetic_energy": "O 100%", "motion": "stretches U–O"}]}, "structure": {"cell": {"a": 5.795, "b": 8.146, "c": 8.249}, "sites": [["Ba", "4d", 0.4798, 0.1963, 0.25], ["U", "4a", 0, 0, 0], ["O", "4c", 0.1497, 0.25, 0], ["O", "4d", 0.1205, 0.527, 0.25], ["O", "8e", 0.2944, 0.5756, 0.5697]], "relaxed_in": "r²SCAN", "starting_structure": "a calculated one from the Materials Project"}, "ground_state": {"method": "r²SCAN", "program": "dft", "energy_above_hull_meV_per_atom": 0, "magnetic_order": "none"}, "notes_on_the_results": {"notes": ["The second strongest line, at 412 cm⁻¹, is 92% as strong as the strongest, so a small error could make them change places.", "The Born charges, as means over directions and each element's atoms, are 2.92 for Ba, 6.05 for U and −2.24 for O. A line's dipole needn't follow from the mean Born charges, since their principal values run from −5.10 to −1.02 for O."]}, "run_times": {"this_property": ["r²SCAN DFPT Γ-point phonons, permittivity and Born charges with their ground state (24 atoms, 48 k-points, 192-point k-mesh for the field's response in a reduced basis): 19 min on 16 vCPUs (Intel Xeon)."]}}